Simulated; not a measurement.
{"formula": "Sr2MgF6", "space_group": "I4/mmm", "property": "orbital make-up of the electronic states", "method": {"name": "r²SCAN, with Löwdin's projections of the states", "program": "our DFT code", "known_error": "In our tests on 61 crystals, our DFT code and VASP agreed within 0.05 eV on a centre and 1 point on a share nine times in ten, but another choice of orbitals often changes a share by 10 to 60% of itself, and typically moves a centre by 0.1 eV, or by 0.3 for an early metal's d and 0.7 for a metal's p."}, "notes": ["Our DFT code projects the states on free atoms' orbitals, made orthogonal by Löwdin's method, and our own script averages over energy, so counts and shares are approximate.", "A shell's centre is the mean energy of the middle 80% of its filled states, over all its element's atoms, and its marks are the means around their 10% and 90% points. Its count includes its share of the bonds, so a formally empty shell has one too.", "What a shell has below the lowest energy that is counted, as in the 2s bands of N, O and F, is left out, so its count can be short.", "Energies are from the valence-band top, and states are counted down to −12 eV. A shell may have gaps between its marks, so its centre is a mean and needn't be a level. Weight in a distant band can pull a mark far out, and the centre too.", "The shares of the highest filled and the lowest empty state are means over any states that are degenerate with them. Those within 0.3 eV can differ, since a flatter band nearby can outweigh that state.", "The empty d shell of Sr is projected on for the shares, and not for the counts.", "The d shell of Sr is wide enough to take in part of the neighbours' states, so its weight in the filled states can be too high.", "The remaining notes are on the crystal's structure and ground state.", "The gap of a halide in r²SCAN is typically 25 to 35% too narrow, by our tests."], "caution": "Some of these results are doubtful; see the notes after them.", "structure": {"cell": {"a": 3.896, "c": 15.734}, "sites": [["Sr", "4e", 0, 0, 0.3433], ["Mg", "2a", 0, 0, 0], ["F", "4c", 0, 0.5, 0], ["F", "4d", 0, 0.5, 0.25], ["F", "4e", 0, 0, 0.1225]], "relaxed_in": "r²SCAN", "starting_structure": "a calculated one from the Alexandria database"}, "values": {"filled_shells": {"F 2p": {"electrons_per_atom": 5.8, "centre_eV": -1.22, "lower_mark_eV": -2.5, "upper_mark_eV": -0.3}}, "shares_within_0.3_eV_of_the_valence_band_top_percent": {"F 2p": 98, "Sr 4d": 1, "the rest": 1}, "shares_within_0.3_eV_of_the_conduction_band_bottom_percent": {"Sr 4d": 4, "F 2p": 2, "the rest": 94}, "shares_of_the_highest_filled_state_percent": {"F 2p": 98, "Sr 4d": 1, "the rest": 1}, "shares_of_the_lowest_empty_state_percent": {"Sr 4d": 3, "the rest": 97}}, "ground_state": {"method": "r²SCAN", "program": "our DFT code", "energy_above_hull_meV_per_atom": 66, "magnetic_order": "none"}, "notes_on_the_results": {"notes": ["The rest of the states lies in shells that aren't named, such as most elements' outer s, or in no orbital, as between the atoms. At the conduction-band bottom it is so large that the named shells are a poor description. Most metals' empty p shells aren't projected on, so their neighbours' counts and shares take in part of that weight."]}, "run_times": {"this_property": ["Our DFT code, r²SCAN single point with density of states, 2 runs (9 atoms, 7×7×7 k-mesh, 15×15×15 k-mesh for the density of states): 9 to 10 s each on 16 vCPUs (AMD EPYC).", "Of these, the runs added for the analysis of the shells (methods run: r²SCAN) used 2.4 vCPU-minutes.", "Of these, the runs added for the analysis of the band edges (methods run: r²SCAN) used 2.7 vCPU-minutes.", "A calculation may also rest on runs that weren't added for it."]}}